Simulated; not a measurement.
{"formula": "AgBiCr4O14", "space_group": "I4", "property": "orbital make-up of the electronic states", "method": {"name": "r²SCAN, with Löwdin's projections of the states", "program": "our DFT code", "known_error": "In our tests on 61 crystals, our DFT code and VASP agreed within 0.05 eV on a centre and 1 point on a share nine times in ten, but another choice of orbitals often changes a share by 10 to 60% of itself, and typically moves a centre by 0.1 eV, or by 0.3 for an early metal's d and 0.7 for a metal's p."}, "notes": ["Our DFT code projects the states on free atoms' orbitals, made orthogonal by Löwdin's method, and our own script averages over energy, so counts and shares are approximate.", "A shell's centre is the mean energy of the middle 80% of its filled states, over all its element's atoms, and its marks are the means around their 10% and 90% points. Its count includes its share of the bonds, so a formally empty shell has one too.", "What a shell has below the lowest energy that is counted, as in the 2s bands of N, O and F, is left out, so its count can be short.", "Energies are from the valence-band top, and states are counted down to −12 eV, or −17 for Bi 6s. A shell may have gaps between its marks, so its centre is a mean and needn't be a level. Weight in a distant band can pull a mark far out, and the centre too.", "The shares of the highest filled and the lowest empty state are means over any states that are degenerate with them. Those within 0.3 eV can differ, since a flatter band nearby can outweigh that state.", "The rest of the states lies in shells that aren't named, such as most elements' outer s, or in no orbital, as between the atoms. Most metals' empty p shells aren't projected on, so their neighbours' counts and shares take in part of that weight.", "These states are calculated without spin–orbit coupling, which would split Bi 6p.", "The remaining notes are on the crystal's structure and ground state.", "With spin–orbit coupling a gap in r²SCAN is usually too narrow, so it needn't be nearer the real one than the gap without."], "structure": {"cell": {"a": 8.535, "c": 8.06}, "sites": [["Ag", "2a", 0, 0, -0.0071], ["Bi", "2a", 0, 0, 0.411], ["Cr", "8c", 0.1205, 0.3379, 0.7105], ["O", "4b", 0, 0.5, 0.1858], ["O", "8c", 0.0723, 0.246, 0.8743], ["O", "8c", 0.0994, 0.2255, 0.5492], ["O", "8c", 0.103, 0.8016, 0.223]], "relaxed_in": "r²SCAN", "starting_structure": "a measured one from the Crystallography Open Database"}, "values": {"filled_shells": {"Ag 4d": {"electrons_per_atom": 9.8, "centre_eV": -0.81, "lower_mark_eV": -2.9, "upper_mark_eV": -0.1}, "Bi 6s": {"electrons_per_atom": 1.8, "centre_eV": -7.92, "lower_mark_eV": -9.5, "upper_mark_eV": -1.0}, "Bi 6p": {"electrons_per_atom": 1.0, "centre_eV": -4.83, "lower_mark_eV": -5.5, "upper_mark_eV": -2.3}, "Cr 3d": {"electrons_per_atom": 3.9, "centre_eV": -4.22, "lower_mark_eV": -5.5, "upper_mark_eV": -2.6}, "O 2p": {"electrons_per_atom": 4.6, "centre_eV": -2.82, "lower_mark_eV": -5.0, "upper_mark_eV": -0.9}}, "shares_within_0.3_eV_of_the_valence_band_top_percent": {"Ag 4d": 61, "O 2p": 33, "Cr 3d": 4, "the rest": 2}, "shares_within_0.3_eV_of_the_conduction_band_bottom_percent": {"Cr 3d": 54, "O 2p": 38, "Bi 6p": 2, "the rest": 5}, "shares_of_the_highest_filled_state_percent": {"Ag 4d": 64, "O 2p": 29, "Cr 3d": 4, "the rest": 3}, "shares_of_the_lowest_empty_state_percent": {"Cr 3d": 52, "O 2p": 33, "Bi 6p": 8, "the rest": 7}}, "ground_state": {"method": "r²SCAN", "program": "our DFT code", "energy_above_hull_meV_per_atom": 0, "magnetic_order": "none"}, "notes_on_the_results": {"notes": ["The remaining notes are on the crystal's structure and ground state.", "Without spin–orbit coupling, a wide gap in r²SCAN of an oxide of Bi is typically within about 10% of the measured edge of absorption."]}, "run_times": {"this_property": ["Our DFT code, r²SCAN single point with density of states (20 atoms, 5×5×5 k-mesh, 10×10×10 k-mesh for the density of states): 65 s on 16 vCPUs (AMD EPYC)."]}}